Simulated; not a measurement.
{"formula": "Y8C4O3", "space_group": "C2/m", "property": "optical response and colour of a metal", "method": {"name": "r²SCAN", "program": "dft", "known_error": "In our tests on 21 metals, its reflectance near 633 nm missed the measured one by 4 percentage points in the median, but by 19 to 28 in copper, TiN and AuAl₂, and in an earlier test by 38 in VN."}, "notes": ["The spectrum is that of independent particles, without local fields or spin–orbit coupling. The free electrons' damping isn't calculated, but taken as 0.1 eV. The transitions between bands are smeared by 0.1 eV, and their lifetimes, which would smooth peaks and dips, are left out.", "A reflectance is a flat surface's at normal incidence, and the colour is that of its mirror reflection in daylight. They and ε are means over polarisations. The film is free-standing and has that mean ε, and the sunlight is AM1.5G. The sphere is far smaller than the wavelength, and a value for a range is a mean over photon energy."], "structure": {"cell": {"a": 9.952, "b": 10.016, "c": 7.029, "beta": 134.77}, "sites": [["Y", "4g", 0, 0.2432, 0], ["Y", "4h", 0, 0.2536, 0.5], ["Y", "4i", 0.2462, 0, 0.4821], ["Y", "4i", 0.2459, 0, 0.9993], ["C", "2a", 0, 0, 0], ["C", "2d", 0, 0.5, 0.5], ["C", "4e", 0.25, 0.25, 0], ["O", "2c", 0, 0, 0.5], ["O", "4f", 0.25, 0.25, 0.5]], "relaxed_in": "r²SCAN", "starting_structure": "a calculated one from the Alexandria database"}, "values": {"unscreened_plasma_energy_of_free_electrons_eV": null, "polarisation_of_plasmon_and_onset": "none, as they are those of the mean ε", "lowest_plasmon_eV": null, "interband_onset_eV": null, "reflectance_percent": {"450 nm": 26, "550 nm": 31, "633 nm": 34, "650 nm": 35}, "permittivity_at_633_nm": {"ε1": 3.3, "ε2": 8.6}, "interband_ε2": {"0.5 eV": 21, "0.75 eV": 21, "1 eV": 14, "1.25 eV": 12, "1.5 eV": 10, "2 eV": 8.4, "3 eV": 5.3, "5 eV": 4.8}, "colour_CIELAB": {"L*": 63, "a*": 1, "b*": 8, "C*": 8}, "sunlight_absorbed_by_an_opaque_piece_percent": 64, "daylight_through_a_10_nm_film_percent": 50, "width_of_hyperbolic_range_eV": 0.0, "absorption_of_a_small_sphere_in_water_um2_per_um3": {"400 to 700 nm": 19, "700 to 1350 nm": 8.7}, "mean_interband_ε2_from_800_to_2500_nm": 15}, "ground_state": {"method": "r²SCAN", "program": "dft", "energy_above_hull_meV_per_atom": 37, "magnetic_order": "none"}, "notes_on_the_results": {"notes": ["In this method it is a semimetal, whose few free carriers depend on how the Fermi level is smeared. Their plasma energy comes out about 1.5 eV (1.6 at 55° from c, 1.4 at 10° from a and 1.4 along b), which is too rough to count as a value, and the plasmon gets none either.", "The mean ε₂ of the transitions between bands is already over 1 at 0.3 eV, the lowest energy that is looked at, so no onset is given.", "At 633 nm, depending on the polarisation, the reflectance runs from 33 to 36%, a contrast of 2 points by the unrounded values.", "The absorption of a small sphere of it in water has no strong, clear peak between 0.5 and 5 eV. The sphere's plasmon needs ε₁ near −3.5 and a small ε₂."]}, "run_times": {"this_property": ["r²SCAN single point with independent-particle optics (15 atoms, 6×6×6 k-mesh, 177 bands, k·p interpolation between the k-points): 47 s on 16 vCPUs (AMD EPYC)."]}}